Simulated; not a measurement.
{"formula": "Rb2MnBrCl5", "space_group": "I4mm", "property": "band gap", "method": {"name": "HSE06, without phonons or spin–orbit coupling", "program": "dft", "known_error": "In our tests on 44 magnetic insulators of 3d metals, HSE06 missed the measured gap, mostly an edge of absorption, by 0.7 eV on average, and was usually too wide."}, "notes": ["Whether the gap is direct is judged in the zone of the magnetic cell, which is twice as large as the crystal's primitive cell and folds its bands.", "The remaining notes are on the crystal's structure and ground state.", "r²SCAN+U+rVV10 can choose the wrong magnetic order, or give one to a crystal that really has none."], "structure": {"cell": {"a": 7.002, "c": 9.784}, "sites": [["Rb", "4b", 0, 0.5, 0], ["Mn", "2a", 0, 0, 0.2479], ["Br", "2a", 0, 0, 0.4996], ["Cl", "2a", 0, 0, 0.0123], ["Cl", "8c", 0.2316, 0.2316, 0.2504]], "relaxed_in": "r²SCAN+U+rVV10 (U = 1.7 eV on Mn)", "starting_structure": "a calculated one from the Alexandria database"}, "values": {"band_gap_eV": 1.78, "gap_type": "indirect", "least_direct_gap_eV": 1.83, "sizes_of_the_largest_moments_within_atomic_spheres_μB": {"Mn": 3.24}}, "ground_state": {"method": "r²SCAN+U+rVV10", "program": "dft", "energy_above_hull_meV_per_atom": 21, "band_gap_eV": 0.9, "magnetic_order": "antiferromagnetic"}, "run_times": {"this_property": ["HSE06 single point with band energies (18 atoms, 3×3×3 k-mesh, bands at 5 k-points, spin-polarised): 87 s on 16 vCPUs (Intel Xeon)."]}}